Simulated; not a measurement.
{"formula": "BaIn2ThCl8", "space_group": "Pmmm", "property": "Bader charges", "method": {"name": "r²SCAN+rVV10, with Bader's analysis of the density", "program": "our DFT code", "known_error": "In our tests on over 100 crystals, our DFT code's and VASP's mean charges of an element differed by 0.01 e in the median, and by about 0.3 e at most, in perchlorates, where our DFT code's match a calculation with all the electrons."}, "notes": ["Sites are numbered by element in the order of the structure's list, and are given only where an element's atoms differ by 0.05 e or more.", "A Bader charge is not an oxidation state: in a salt it's usually smaller, and in an alloy it also counts how the atoms share the space.", "Our own script averages the atoms' charges, and gives any maximum of the density on a bond between two like atoms of a non-metal or metalloid to those atoms.", "The values leave out spin–orbit coupling.", "The remaining notes are on the crystal's structure and ground state.", "The gap of a halide in r²SCAN+rVV10 is typically 25 to 35% too narrow, by our tests."], "values": {"mean_charges_e": {"Ba": 1.62, "In": 0.84, "Th": 2.64, "Cl": -0.74}, "charges_of_unlike_sites_e": {"Cl1": -0.79, "Cl2": -0.72, "Cl3": -0.73}, "mean_basin_volumes_Å3": {"Ba": 26.6, "In": 29.1, "Th": 20.0, "Cl": 30.8}}, "structure": {"cell": {"a": 4.908, "b": 7.512, "c": 9.9}, "sites": [["Ba", "1a", 0, 0, 0], ["In", "2t", 0.5, 0.5, 0.2416], ["Th", "1c", 0, 0, 0.5], ["Cl", "2o", 0.5, 0.2521, 0], ["Cl", "2p", 0.5, 0.207, 0.5], ["Cl", "4u", 0, 0.223, 0.2771]], "relaxed_in": "r²SCAN+rVV10", "starting_structure": "a calculated one from the Alexandria database"}, "ground_state": {"method": "r²SCAN+rVV10", "program": "our DFT code", "energy_above_hull_meV_per_atom": 62, "magnetic_order": "none"}, "notes_on_the_results": {"notes": ["The basins leave out 4% of the cell, where the density is under 0.001 electrons per bohr³."]}, "run_times": {"this_property": ["Our DFT code, r²SCAN+rVV10 single point with Bader charges (12 atoms, 108 k-points): 37 s on 4 vCPUs (Intel Xeon)."]}}